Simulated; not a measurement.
{"series": "Mo adatoms on Cu(100), with a quarter monolayer of an adsorbate", "what_changes": "the adsorbate", "about": "These values are gathered from the members' own records, and the series may have further members that aren't given here. A pair of members is compared in the methods that have both. The methods disagree on it if two put it in opposite orders, each by more than any stated margin, and it's otherwise too close to tell if one is within that margin. Signs are counted likewise. A percentage is null where the mean size is within the margin. Agreement between methods doesn't show that they're right.", "quantities": [{"quantity": "barrier for hopping, in the easiest direction, in eV", "methods_and_checks": [{"for": ["none"], "about": "Plane-wave PAW in the DFT code. Sites and paths were searched on a learned potential that was corrected to each member's first method, and were converged in every semilocal one, while any hybrid's values are single points. A barrier for hopping is the highest saddle on the lowest route that was found from the adatom's lowest site to a copy of it, less that site's energy. On flat faces, mostly of metals, r²SCAN+rVV10's barriers have a median error of 26% against 87 measurements, which misses our mark of 20%."}, {"for": ["N", "S", "Cl", "I"], "about": "Plane-wave PAW in the DFT code. Sites and paths were searched on a learned potential that was corrected to each member's first method, and were converged in every semilocal one, while any hybrid's values are single points. A barrier for hopping is the highest saddle on the lowest route that was found from the adatom's lowest site to a copy of it, less that site's energy. On flat faces, mostly of metals, r²SCAN+rVV10's barriers have a median error of 26% against 87 measurements, which misses our mark of 20%. No strained, capped, alloyed or partly covered metal was among them."}], "members": [{"member": "none", "r²SCAN+rVV10": 0.429, "PBEsol": 0.58, "RPBE": 0.447}, {"member": "N", "note": "Its own record lists a doubt, and the adatom is only metastable on the surface. A rearranged structure has an adsorption energy of -4.88 eV in r²SCAN+rVV10.", "r²SCAN+rVV10": 1.252, "PBEsol": 1.393, "RPBE": 1.528}, {"member": "S", "note": "Its own record lists a doubt, and the adatom is only metastable on the surface.", "r²SCAN+rVV10": 0.804, "PBEsol": 0.863, "RPBE": 0.648}, {"member": "Cl", "note": "Its own record lists a doubt.", "r²SCAN+rVV10": 0.64, "PBEsol": 0.6, "RPBE": 1.865}, {"member": "I", "note": "Its own record lists a doubt.", "r²SCAN+rVV10": 0.517, "RPBE": 0.257}], "agreement": {"margin": 0.02, "all methods": {"on_each_member's_sign": {"agree": 5, "disagree": 0}, "on_each_pair's_order": {"agree": 6, "disagree": 3, "too_close_to_tell": 1}}, "RPBE against r²SCAN+rVV10": {"on_each_member's_sign": {"agree": 5, "disagree": 0}, "on_each_pair's_order": {"agree": 7, "disagree": 3}, "mean_difference": 0.221, "mean_absolute_difference_as_percent_of_the_mean_size": 53.1, "mean_absolute_difference_in_changes_between_members_as_percent_of_their_mean_size": 176.0}, "PBEsol against r²SCAN+rVV10": {"on_each_member's_sign": {"agree": 4, "disagree": 0}, "on_each_pair's_order": {"agree": 5, "disagree": 0, "too_close_to_tell": 1}, "mean_difference": 0.0777, "mean_absolute_difference_as_percent_of_the_mean_size": 12.5, "mean_absolute_difference_in_changes_between_members_as_percent_of_their_mean_size": 24.9}}}, {"quantity": "adsorption energy, in eV", "methods_and_checks": ["Plane-wave PAW in the DFT code. Sites and paths were searched on a learned potential that was corrected to each member's first method, and were converged in every semilocal one, while any hybrid's values are single points. An adsorption energy is from the clean slab and the free atom, and is negative where the atom binds. Against 26 measured adsorption energies of metal atoms, nearly all on metals, r²SCAN+rVV10's median error is 26% (0.53 eV; always guessing the measured median gives 15%), and it binds too strongly in 21. That misses our mark of 10%."], "members": [{"member": "none", "r²SCAN+rVV10": -2.67, "PBEsol": -3.159, "RPBE": -2.176}, {"member": "C", "note": "Its own record lists a doubt, and the adatom is only metastable on the surface. A rearranged structure has an adsorption energy of -4.41 eV in r²SCAN+rVV10.", "r²SCAN+rVV10": -3.575, "PBEsol": -4.403, "RPBE": -3.244}, {"member": "N", "note": "Its own record lists a doubt, and the adatom is only metastable on the surface. A rearranged structure has an adsorption energy of -4.88 eV in r²SCAN+rVV10.", "r²SCAN+rVV10": -4.739, "PBEsol": -5.736, "RPBE": -5.009}, {"member": "O", "note": "Its own record lists a doubt, and the adatom is only metastable on the surface. A rearranged structure has an adsorption energy of -5.40 eV in r²SCAN+rVV10.", "r²SCAN+rVV10": -2.271, "PBEsol": -2.6, "RPBE": -1.796}, {"member": "S", "note": "Its own record lists a doubt, and the adatom is only metastable on the surface.", "r²SCAN+rVV10": -3.484, "PBEsol": -4.299, "RPBE": -3.068}, {"member": "Cl", "note": "Its own record lists a doubt.", "r²SCAN+rVV10": -3.827, "PBEsol": -4.544, "RPBE": -3.846}, {"member": "I", "note": "Its own record lists a doubt.", "r²SCAN+rVV10": -3.048, "PBEsol": -3.852, "RPBE": -2.771}], "agreement": {"margin": 0.02, "all methods": {"on_each_member's_sign": {"agree": 7, "disagree": 0}, "on_each_pair's_order": {"agree": 21, "disagree": 0}}, "PBEsol against r²SCAN+rVV10": {"on_each_member's_sign": {"agree": 7, "disagree": 0}, "on_each_pair's_order": {"agree": 21, "disagree": 0}, "mean_difference": -0.711, "mean_absolute_difference_as_percent_of_the_mean_size": 21.1, "mean_absolute_difference_in_changes_between_members_as_percent_of_their_mean_size": 27.1}, "RPBE against r²SCAN+rVV10": {"on_each_member's_sign": {"agree": 7, "disagree": 0}, "on_each_pair's_order": {"agree": 21, "disagree": 0}, "mean_difference": 0.243, "mean_absolute_difference_as_percent_of_the_mean_size": 9.7, "mean_absolute_difference_in_changes_between_members_as_percent_of_their_mean_size": 33.4}}}]}